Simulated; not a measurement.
{"formula": "AgBi2O3F", "space_group": "P2_1/m", "property": "electric field gradients and quadrupole couplings", "method": {"name": "r²SCAN+rVV10", "program": "dft", "known_error": "In our tests on 74 crystals, 83 quadrupole couplings of various elements lay typically 10% from the measured ones, and within 25% four times in five, though small ones can be far off."}, "notes": ["The gradients are for atoms at rest. Vzz is the tensor's principal value of largest size. A coupling is the size of eQVzz/h, for the isotope's tabulated quadrupole moment Q (Stone, IAEA, INDC(NDS)-0833, 2021, and for Bi arXiv:2503.19488). A site's number counts its element's sites in the structure's order. The gradients are calculated with harder PAW data than usual, which can change the gradients at elements other than Bi by about a tenth.", "Spin–orbit coupling is left out, which can move the gradients at and beside Bi. In our tests it moved some heavy elements' by next to nothing, and Bi's in Bi₂Se₃ by over half.", "The remaining notes are on the crystal's structure and ground state.", "r²SCAN+rVV10 puts Cu's and Ag's filled d levels too high, so such a compound's gap is typically 0.8 to 1.5 eV too narrow, and can close.", "With spin–orbit coupling a gap in r²SCAN+rVV10 is usually too narrow, so it needn't be nearer the real one than the gap without."], "caution": "Some of these results are doubtful; see the notes after them.", "structure": {"cell": {"a": 7.61, "b": 3.542, "c": 8.478, "beta": 100.89}, "sites": [["Ag", "2e", 0.0587, 0.25, 0.3776], ["Bi", "2e", 0.1947, 0.25, 0.9851], ["Bi", "2e", 0.5783, 0.25, 0.3243], ["O", "2e", 0.3146, 0.25, 0.5308], ["O", "2e", 0.8053, 0.25, 0.2111], ["O", "2e", 0.9161, 0.25, 0.8816], ["F", "2e", 0.5188, 0.25, 0.8729]], "relaxed_in": "r²SCAN+rVV10", "starting_structure": "a calculated one from the Open Quantum Materials Database"}, "values": {"sites": {"Ag": {"Vzz_1e21_V_per_m2": -17.9, "asymmetry": 0.04}, "Bi1": {"Vzz_1e21_V_per_m2": -55.6, "asymmetry": 0.26, "Vzz_axis": "towards a neighbouring O", "isotope": "209Bi", "quadrupole_coupling_size_MHz": 568, "highest_NQR_line_MHz": 94.1}, "Bi2": {"Vzz_1e21_V_per_m2": -42.3, "asymmetry": 0.5, "Vzz_axis": "at 20° to its shortest bond (to O)", "isotope": "209Bi", "quadrupole_coupling_size_MHz": 432, "highest_NQR_line_MHz": 70.5}, "O1": {"Vzz_1e21_V_per_m2": -6.85, "asymmetry": 0.04, "isotope": "17O", "quadrupole_coupling_size_MHz": 4.24, "highest_NQR_line_MHz": 1.27}, "O2": {"Vzz_1e21_V_per_m2": -3.44, "asymmetry": 0.94, "isotope": "17O", "quadrupole_coupling_size_MHz": 2.13, "highest_NQR_line_MHz": 0.568}, "O3": {"Vzz_1e21_V_per_m2": 3.38, "asymmetry": 0.59, "isotope": "17O", "quadrupole_coupling_size_MHz": 2.09, "highest_NQR_line_MHz": 0.593}, "F": {"Vzz_1e21_V_per_m2": -2.4, "asymmetry": 0.22}}}, "ground_state": {"method": "r²SCAN+rVV10", "program": "dft", "energy_above_hull_meV_per_atom": 50, "magnetic_order": "none"}, "notes_on_the_results": {"notes": ["By Löwdin's projections, Bi1's p orbital along the axis of Vzz holds 0.63 electrons, and the two across it 0.52 each on average; Bi2's p orbital along the axis of Vzz holds 0.64 electrons, and the two across it 0.51 each on average. These counts move charge from anions to cations, so they compare only between sites with like neighbours, and to about 0.03 electron. In our tests an imbalance of under 0.2 electron followed the gradient poorly.", "Where the asymmetry is near 1, Vzz's sign and axis say little."]}, "run_times": {"this_property": ["r²SCAN+rVV10 single point with electric field gradients (14 atoms, 180 k-points, 800 eV cutoff): 18 s on 16 vCPUs (AMD EPYC).", "r²SCAN+rVV10 single point (14 atoms, 180 k-points): 19 s on 16 vCPUs (AMD EPYC).", "Together these used 9.9 vCPU-minutes."]}}